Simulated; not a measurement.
{"formula": "VPd5Al", "space_group": "P4/mmm", "property": "plasma frequency and Fermi velocity", "method": {"name": "r²SCAN", "program": "The DFT code and BoltzTraP2 26.3.1", "known_error": "In our tests on 28 metals, its plasma frequencies missed the measured ones by 13% in the median and were mostly too high, most of all in the magnets Fe and FeSn, at 1.7 and 2.6 times the measured."}, "notes": ["BoltzTraP2 interpolated the bands from 105 irreducible k-points. The sums over the Fermi surface are at 300 K, without spin–orbit coupling. The plasma frequency is Drude's, unscreened. All electrons are taken to have one mean free path λ, which isn't calculated. Correlations that make electrons heavier are left out.", "These are the figures of the magnetic order that is given, and can change much with that order.", "The remaining notes are on the crystal's structure and ground state.", "r²SCAN can give a metal moments that are too large, or that the real one lacks, and can choose the wrong order."], "structure": {"cell": {"a": 3.941, "c": 6.828}, "sites": [["V", "1a", 0, 0, 0], ["Pd", "1c", 0.5, 0.5, 0], ["Pd", "4i", 0, 0.5, 0.277], ["Al", "1d", 0.5, 0.5, 0.5]], "relaxed_in": "r²SCAN", "starting_structure": "a calculated one from the Alexandria database"}, "values": {"plasma_frequency_eV": 3.72, "rms_fermi_velocity_1e5_m_per_s": 4.79, "resistivity_times_mean_free_path_1e-16_ohm_m2": 17.5, "lowest_plasma_frequency_eV": 2.31, "highest_plasma_frequency_eV": 4.25, "resistivity_times_mean_free_path_along_best_axis_1e-16_ohm_m2": 13.8, "resistivity_times_mean_free_path_along_worst_axis_1e-16_ohm_m2": 38.7}, "ground_state": {"method": "r²SCAN", "program": "dft", "energy_above_hull_meV_per_atom": 50, "magnetic_order": "antiferromagnetic"}, "notes_on_the_results": {"notes": ["The plasma frequency is 4.25 eV in the ab plane and 2.31 along c, with a root mean square of 3.72. On their own k-mesh, these sums have 0.35 states per eV and atom at the Fermi level.", "The resistivity times λ is 13.8 × 10⁻¹⁶ Ω m² in the ab plane and 38.7 along c, with a harmonic mean of 17.5."]}, "run_times": {"this_property": ["r²SCAN single point with band energies, 3 runs (14 atoms, 490 k-points, spin-polarised): from 19 s (bands at 48 k-points) to 67 s (bands at 320 k-points) on 16 vCPUs (AMD EPYC), summing to 2.0 min.", "BoltzTraP2, band interpolation and Boltzmann transport, 2 runs (14 atoms, 18 bands): 5 s (48 irreducible k-points) and 5 s (105 irreducible k-points) on 4 vCPUs (AMD EPYC).", "Together these used 32 vCPU-minutes."]}}